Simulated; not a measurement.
{"formula": "Ag2P3", "space_group": "C2/m", "property": "point defect", "of": {"defect": "Se on P's site", "site": ["P", "8j", 0.1698, 0.3814, 0.6846]}, "method": {"name": "HSE06 supercell at one k-point, with the atoms held where r²SCAN left them after a search in PBEsol, and corrected for its size", "program": "VASP 6.6.1, with our DFT code for the band gap and the permittivities, and pydefect 0.10.1 for the correction", "known_error": "Twenty donors' levels were 0.13 eV from measured ones on average, but the eight deeper than 0.1 eV were 0.3 off and the worst 1.2."}, "notes": ["Only the nearest neighbours are listed, so longer bonds may be left out."], "caution": "Some of these results are doubtful; see the notes after them.", "structure": {"cell": {"a": 5.984, "b": 14.839, "c": 4.681, "beta": 109.64}, "sites": [["Ag", "4e", 0.25, 0.25, 0], ["Ag", "4h", 0, 0.1007, 0.5], ["P", "4i", 0.32, 0, 0.0256], ["P", "8j", 0.1698, 0.3814, 0.6846]], "relaxed_in": "r²SCAN", "starting_structure": "a calculated one, made by putting other elements into a structure from the Materials Project or the Crystallography Open Database and relaxing it with the learned potential PET-OMat"}, "values": {"host_band_gap_eV": 1.02, "stable_charges": [1, 0, -1], "transition_levels": [{"charges": "+1/0", "above_valence_band_eV": 0.84, "below_conduction_band_eV": 0.18}, {"charges": "0/-1", "above_valence_band_eV": 0.94, "below_conduction_band_eV": 0.08}]}, "ground_state": {"method": "r²SCAN", "program": "our DFT code", "energy_above_hull_meV_per_atom": 14, "magnetic_order": "none"}, "notes_on_the_results": {"notes": ["Charges from +1 to −1 were calculated, in a supercell of 50 atoms whose images lie 9.8 Å apart. There, at one mean-value k-point, away from Γ, VASP relaxed 13 defect structures with PBEsol, and then, with r²SCAN, the best at each charge that the defect held. A relaxation stops, often at its first step in the second functional, once it is predicted to gain under 4 meV more in the first or 8 meV in the second, and that gain is counted. One that runs out of steps may have up to 50 meV left. The size correction (after Kumagai and Oba) uses a static permittivity of 13.4 to 17.9 by axis. Of two sites it is on the one that is lowest at a charge of +1, by 0.11 eV in PBEsol. Its other charges were started only there, and on another site its levels may differ.", "VASP then ran HSE06 on three of the defect's structures and on the perfect cell, with the atoms held. Those are the states that were stable in r²SCAN or might become so, and the hybrid hasn't tested any other charge. The valence-band top is the perfect cell's highest level, moved by r²SCAN's step from its k-point to the true top, and the gap of 1.0 eV is HSE06's by our DFT code.", "As the Fermi level rises through the gap, the defect's charge goes from +1 to 0, then −1. (+1/0) lies 0.84 eV above the valence-band top and 0.18 eV below the conduction-band bottom. (0/−1) lies 0.94 eV above the valence-band top and 0.08 eV below the conduction-band bottom.", "Counting from the valence-band top, the study from r²SCAN's energies, in the same gap, has (+1/0) at 0.81 eV; (0/−1) at 0.98 eV.", "At a charge of +1, it has 2 P at 2.33 Å and 2 Ag at 2.53 to 2.57 Å, where P had 2 P at 2.18 to 2.21 Å and 2 Ag at 2.39 to 2.42 Å. At a charge of 0, with one unpaired electron and 52% of the atoms' spin on two P and one Se, it has 2 P at 2.37 to 2.53 Å and 2 Ag at 2.52 to 2.55 Å, where P had 2 P at 2.18 to 2.21 Å and 2 Ag at 2.39 to 2.42 Å. At a charge of −1, it has 2 P at 2.43 to 2.55 Å and 2 Ag at 2.54 Å, where P had 2 P at 2.18 to 2.21 Å and 2 Ag at 2.39 to 2.42 Å.", "The charge 0 is stable by only 0.05 eV, which is within this method's error, so it may not be stable at all. The level (0/−1) lies so near the conduction-band bottom that the charge −1 may not be stable.", "The remaining notes are on the crystal's structure and ground state.", "At its size, the gap in r²SCAN is typically 20 to 40% too narrow, by our tests, and can be under half the real one."]}, "run_times": {"this_property": ["Our DFT code, r²SCAN single point (10 atoms, 48 k-points): 8 s on 4 vCPUs (Intel Xeon Platinum 8488C).", "Our DFT code, HSE06 single point with band energies (10 atoms, 81 k-points, bands at 8 k-points): 2.7 min on 16 vCPUs (Intel Xeon).", "Our DFT code, r²SCAN single point with band energies (10 atoms, 108 k-points, bands at 4 k-points): 3 s on one H100 GPU.", "Our DFT code, r²SCAN DFPT Γ-point phonons, permittivity and Born charges with their ground state (10 atoms, 135 k-points, further k-points of its own for the field's response): 67 s on 16 vCPUs (AMD EPYC).", "pydefect, finite-size charge corrections, 13 runs: 2 to 3 s each on 4 vCPUs (AMD EPYC), summing to 35 s.", "Its runs, timed or not, include those on the perfect crystal, and the semilocal search for the defect's structures."]}}